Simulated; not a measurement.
{"formula": "Ta4NbIn", "space_group": "C2/m", "property": "electric field gradients and quadrupole couplings", "method": {"name": "r²SCAN", "program": "dft", "known_error": "In our tests on 74 crystals, 83 quadrupole couplings of various elements lay typically 10% from the measured ones, and within 25% four times in five, though small ones can be far off."}, "notes": ["The gradients are for atoms at rest. Vzz is the tensor's principal value of largest size. A coupling is the size of eQVzz/h, for the isotope's tabulated quadrupole moment Q (Stone, IAEA, INDC(NDS)-0833, 2021). A site's number counts its element's sites in the structure's order.", "Spin–orbit coupling is left out, which can move the gradients at and beside Ta and In. In our tests it moved some heavy elements' by next to nothing, and Bi's in Bi₂Se₃ by over half."], "caution": "Some of these results are doubtful; see the notes after them.", "structure": {"cell": {"a": 10.498, "b": 3.526, "c": 6.313, "beta": 107.2}, "sites": [["Ta", "4i", 0.3288, 0, 0.6774], ["Ta", "4i", 0.3344, 0, 0.158], ["Nb", "2a", 0, 0, 0], ["In", "2c", 0, 0, 0.5]], "relaxed_in": "r²SCAN", "starting_structure": "a calculated one from the Alexandria database"}, "values": {"sites": {"Ta1": {"Vzz_1e21_V_per_m2": -15.7, "asymmetry": 0.61, "isotope": "181Ta", "quadrupole_coupling_size_MHz": 1204, "highest_NQR_line_MHz": 248}, "Ta2": {"Vzz_1e21_V_per_m2": -12.3, "asymmetry": 0.01, "isotope": "181Ta", "quadrupole_coupling_size_MHz": 944, "highest_NQR_line_MHz": 202}, "Nb": {"Vzz_1e21_V_per_m2": 11.3, "asymmetry": 0.11, "isotope": "93Nb", "quadrupole_coupling_size_MHz": 87.2, "highest_NQR_line_MHz": 14.5}, "In": {"Vzz_1e21_V_per_m2": -3.52, "asymmetry": 0.08, "Vzz_axis": "towards a neighbouring Nb", "isotope": "115In", "quadrupole_coupling_size_MHz": 65.6, "highest_NQR_line_MHz": 10.9}}}, "ground_state": {"method": "r²SCAN", "program": "dft", "energy_above_hull_meV_per_atom": 63, "magnetic_order": "none"}, "notes_on_the_results": {"notes": ["By Löwdin's projections, In's p orbital along the axis of Vzz holds 0.94 electrons, and the two across it 0.90 each on average. These counts move charge from anions to cations, so they compare only between sites with like neighbours, and to about 0.03 electron. In our tests an imbalance of under 0.2 electron followed the gradient poorly.", "At Ta1, Ta2 and Nb, a coarser mesh of k-points may change the gradient by up to a quarter, or by 0.04 × 10²¹ V/m² where it is small."]}, "run_times": {"this_property": ["r²SCAN single point with electric field gradients, 2 runs (6 atoms): 13 s (1,800 k-points) and 28 s (3,888 k-points) on 16 vCPUs (AMD EPYC).", "r²SCAN single point (6 atoms, 784 k-points): 40 s on 4 vCPUs (Intel Xeon).", "Together these used 14 vCPU-minutes."]}}